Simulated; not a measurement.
{"material": "β-In₀.₂₅Ga₁.₇₅O₃/β-Al₀.₂₅Ga₁.₇₅O₃ on β-Al₀.₂₅Ga₁.₇₅O₃(010)", "family": "junctions of β-Ga₂O₃'s alloys", "design": {"substrate": "beta-Al0.25Ga1.75O3", "face": "010", "first": "beta-In0.25Ga1.75O3", "second": "beta-Al0.25Ga1.75O3"}, "junction": "β-In₀.₂₅Ga₁.₇₅O₃/β-Al₀.₂₅Ga₁.₇₅O₃ on β-Al₀.₂₅Ga₁.₇₅O₃(010)", "structure": "β-gallia", "substrate": "β-Al₀.₂₅Ga₁.₇₅O₃", "face": "(010)", "method": {"program": "dft", "version": "0.2.0 for most permittivities and relaxations of superlattices", "settings": "PAW at 520 eV. Each layer is relaxed in r²SCAN as a strained bulk crystal. Its band edges are those of a dielectric-dependent hybrid, which is PBE0 with its share of exact exchange set once to the inverse of the layer's electronic permittivity in r²SCAN. r²SCAN adds the shifts from a finer k-mesh and from spin–orbit coupling. The potentials at the atoms of an r²SCAN superlattice line up the two layers, whose middles are held while the interfaces relax, and the barriers are the mean of its two interfaces'."}, "check_against_measurements": {"summary": "The barrier for electrons was compared with 10 measured junctions of β-(Al,Ga)₂O₃ on β-Ga₂O₃ (Bhuiyan et al., 2020, 2021 and 2023; Wakabayashi et al., 2018), each a valence offset from photoemission plus measured gaps, with up to 52% Al, which was rounded to eighths. Its mean error was 0.07 eV in a value and 0.12 eV in a change between two junctions, but nine of the ten come from one laboratory and are uncertain by 0.15 to 0.2 eV, and four are on (100), which isn't offered here since its calculated value depends by up to 0.2 eV on where the alloy's cell is cut. The barrier for holes, on which the type of alignment rests, failed its check, and the face's effect, alloys with In or more Al, other substrates and the gaps are unchecked.", "properties": {"barrier for electrons": {"bar": "met", "least_change_taken_as_resolved": "0.2 eV"}}, "failed": {"barrier for holes": "an error in a change of 0.133 eV, against a bar of 0.06 and 0.125 for predicting no change"}}, "warnings": "An alloy is one small ordered cell, the interfaces are undoped, and the atoms don't vibrate. Whether a layer could be grown, or would relax its strain, separate or take another structure, is untested.", "definitions": "The barrier for electrons is the second layer's conduction edge less the first's, and that for holes is the first's valence edge less the second's. Of the four methods, the last is the result, and the only one that the check against measurements speaks of. The substrate only sets the lattice in the plane. Strain is positive under tension, against a lattice that in an alloy is interpolated linearly between calculated ones.", "barriers_from_the_first_layer_into_the_second_eV": {"r²SCAN": {"electrons": 0.442, "holes": -0.116}, "HSE06": {"electrons": 0.442, "holes": -0.11}, "dielectric-dependent hybrid": {"electrons": 0.481, "holes": -0.047}, "that hybrid with spin–orbit coupling": {"electrons": 0.481, "holes": -0.048}}, "calculated_alignment": "between straddling and staggered, as one barrier is under 0.1 eV", "layers": [{"material": "β-In₀.₂₅Ga₁.₇₅O₃", "is_an_ordered_model_of_an_alloy": true, "strains_along_the_cell_vectors_in_the_plane_percent": [-1.3, -1.91], "principal_strains_in_the_plane_percent": [-2.27, -1.16], "strain_along_the_growth_percent": 1.21, "mean_bonds_A": {"In–O": 2.128, "Ga–O": 2.0, "Ga–O in tetrahedra": 1.838}, "electronic_permittivity_r2scan": 3.79, "share_of_exact_exchange": 0.264, "orbitals_of_the_edges_r2scan": {"valence": {"O 2p": 0.984, "Ga 3d": 0.012}, "conduction": {"O 2s": 0.314, "O 2p": 0.018, "In 5s": 0.103, "Ga 4s": 0.558, "Ga 4p": 0.007}}, "gap_eV": {"r²SCAN": 2.885, "HSE06": 4.018, "dielectric-dependent hybrid": 4.876, "that hybrid with spin–orbit coupling": 4.877}, "structure_before_relaxing_A": {"symbols": ["O", "O", "O", "O", "O", "O", "O", "O", "O", "O", "O", "O", "In", "Ga", "Ga", "Ga", "Ga", "Ga", "Ga", "Ga"], "cell": [[5.785, 0.0, 0.0], [-2.9179, 11.843862, 0.0], [0.0, 0.0, 3.118154]], "positions": [[0.154896, 1.954237, 0.0], [2.752158, 2.048988, 0.0], [0.039466, 5.874555, 0.0], [2.827633, 5.969306, 0.0], [0.114941, 9.794874, 0.0], [2.712203, 9.889625, 0.0], [4.286583, 0.047375, 1.559077], [1.573892, 3.872943, 1.559077], [4.171153, 3.967694, 1.559077], [-1.304054, 7.876168, 1.559077], [1.293208, 7.970919, 1.559077], [-1.419484, 11.796486, 1.559077], [2.976424, 4.026913, 0.0], [-0.109324, 7.816949, 0.0], [1.349626, 1.895018, 1.559077], [1.517474, 9.948844, 1.559077], [4.336464, 1.065948, 0.0], [-1.469364, 10.777914, 0.0], [-0.010414, 4.855983, 1.559077], [2.877514, 6.987878, 1.559077]]}, "structure_after_relaxing_A": {"symbols": ["O", "O", "O", "O", "O", "O", "O", "O", "O", "O", "O", "O", "In", "Ga", "Ga", "Ga", "Ga", "Ga", "Ga", "Ga"], "cell": [[5.785, 0.0, 0.0], [-2.9179, 11.843862, 0.0], [0.0, 0.0, 3.123455]], "positions": [[0.121769, 1.844989, 0.0], [2.6844, 1.900552, 0.0], [0.074735, 5.931736, -0.0], [2.871721, 6.156727, -0.0], [0.122927, 9.817812, -0.0], [2.701955, 9.86175, 0.0], [4.283503, 0.01313, 1.561728], [1.489713, 3.813025, 1.561728], [4.337391, 3.925318, 1.561728], [-1.255208, 7.938015, 1.561728], [1.281624, 8.017938, 1.561728], [-1.468462, 11.725424, 1.561728], [2.978396, 4.04848, -0.0], [-0.089058, 7.858997, -0.0], [1.27722, 1.795801, 1.561728], [1.513115, 9.967298, 1.561728], [4.29308, 0.989356, 0.0], [-1.482839, 10.751671, 0.0], [0.03353, 4.946246, 1.561728], [2.901487, 7.134353, 1.561728]]}}, {"material": "β-Al₀.₂₅Ga₁.₇₅O₃", "is_an_ordered_model_of_an_alloy": true, "strains_along_the_cell_vectors_in_the_plane_percent": [0.0, 0.0], "principal_strains_in_the_plane_percent": [0.0, 0.0], "strain_along_the_growth_percent": -0.18, "mean_bonds_A": {"Al–O": 1.942, "Ga–O": 1.993, "Ga–O in tetrahedra": 1.843}, "electronic_permittivity_r2scan": 3.66, "share_of_exact_exchange": 0.273, "orbitals_of_the_edges_r2scan": {"valence": {"O 2p": 0.985, "Ga 4p": 0.005, "Ga 3d": 0.006}, "conduction": {"O 2s": 0.314, "O 2p": 0.026, "Al 3s": 0.039, "Ga 4s": 0.607, "Ga 4p": 0.013}}, "gap_eV": {"r²SCAN": 3.211, "HSE06": 4.351, "dielectric-dependent hybrid": 5.309, "that hybrid with spin–orbit coupling": 5.31}, "structure_before_relaxing_A": {"symbols": ["O", "O", "O", "O", "O", "O", "O", "O", "O", "O", "O", "O", "Al", "Ga", "Ga", "Ga", "Ga", "Ga", "Ga", "Ga"], "cell": [[5.785, 0.0, 0.0], [-2.9179, 11.843862, 0.0], [0.0, 0.0, 3.023]], "positions": [[0.154896, 1.954237, 0.0], [2.752158, 2.048988, 0.0], [0.039466, 5.874555, 0.0], [2.827633, 5.969306, 0.0], [0.114941, 9.794874, 0.0], [2.712203, 9.889625, 0.0], [4.286583, 0.047375, 1.5115], [1.573892, 3.872943, 1.5115], [4.171153, 3.967694, 1.5115], [-1.304054, 7.876168, 1.5115], [1.293208, 7.970919, 1.5115], [-1.419484, 11.796486, 1.5115], [2.976424, 4.026913, 0.0], [-0.109324, 7.816949, 0.0], [1.349626, 1.895018, 1.5115], [1.517474, 9.948844, 1.5115], [4.336464, 1.065948, 0.0], [-1.469364, 10.777914, 0.0], [-0.010414, 4.855983, 1.5115], [2.877514, 6.987878, 1.5115]]}, "structure_after_relaxing_A": {"symbols": ["O", "O", "O", "O", "O", "O", "O", "O", "O", "O", "O", "O", "Al", "Ga", "Ga", "Ga", "Ga", "Ga", "Ga", "Ga"], "cell": [[5.785, 0.0, 0.0], [-2.9179, 11.843862, 0.0], [0.0, 0.0, 3.017484]], "positions": [[0.157082, 1.990999, 0.0], [2.77587, 2.116999, 0.0], [0.026928, 5.853687, 0.0], [2.831387, 5.894978, 0.0], [0.114387, 9.785463, 0.0], [2.722528, 9.902598, 0.0], [4.29579, 0.057468, 1.508742], [1.608932, 3.893944, 1.508742], [4.114843, 3.992403, 1.508742], [-1.323788, 7.848258, 1.508742], [1.297678, 7.954128, 1.508742], [-1.413045, 11.827394, 1.508742], [2.962351, 4.040322, 0.0], [-0.109235, 7.778723, 0.0], [1.374997, 1.91109, 1.508742], [1.513877, 9.958215, 1.508742], [4.33982, 1.100389, 0.0], [-1.459147, 10.781283, 0.0], [-0.02691, 4.808947, 1.508742], [2.86665, 6.941329, 1.508742]]}}], "superlattice": {"thicknesses_A": {"β-Al₀.₂₅Ga₁.₇₅O₃": 10.6, "β-In₀.₂₅Ga₁.₇₅O₃": 10.9}, "atoms_held": [2, 5, 9, 12, 16, 19, 22, 25, 29, 32, 36, 39, 44, 47, 50, 53, 58, 61, 64, 67, 71, 74, 78, 81, 85, 88, 93, 96, 100, 103, 107, 110, 113, 116, 121, 124, 127, 130, 135, 138], "structure_before_relaxing_A": {"symbols": ["O", "O", "O", "O", "O", "O", "O", "O", "O", "O", "O", "O", "O", "O", "O", "O", "O", "O", "O", "O", "O", "O", "O", "O", "O", "O", "O", "O", "O", "O", "O", "O", "O", "O", "O", "O", "O", "O", "O", "O", "O", "O", "Al", "Al", "Al", "Al", "Ga", "Ga", "Ga", "Ga", "Ga", "Ga", "Ga", "Ga", "Ga", "Ga", "Ga", "Ga", "Ga", "Ga", "Ga", "Ga", "Ga", "Ga", "Ga", "Ga", "Ga", "Ga", "Ga", "Ga", "O", "O", "O", "O", "O", "O", "O", "O", "O", "O", "O", "O", "O", "O", "O", "O", "O", "O", "O", "O", "O", "O", "O", "O", "O", "O", "O", "O", "O", "O", "O", "O", "O", "O", "O", "O", "O", "O", "O", "O", "O", "O", "In", "In", "In", "Ga", "Ga", "Ga", "Ga", "Ga", "Ga", "Ga", "Ga", "Ga", "Ga", "Ga", "Ga", "Ga", "Ga", "Ga", "Ga", "Ga", "Ga", "Ga", "Ga", "Ga", "Ga", "Ga", "Ga", "Ga"], "cell": [[5.785, 0.0, 0.0], [-2.9179, 11.843862, 0.0], [0.0, 0.0, 21.493286]], "positions": [[0.157082, 1.990999, 0.0], [0.157082, 1.990999, 3.017484], [0.157082, 1.990999, 6.034968], [0.157082, 1.990999, 9.052452], [2.77587, 2.116999, 3.017484], [2.77587, 2.116999, 6.034968], [2.77587, 2.116999, 9.052452], [0.026928, 5.853687, 0.0], [0.026928, 5.853687, 3.017484], [0.026928, 5.853687, 6.034968], [0.026928, 5.853687, 9.052452], [2.831387, 5.894978, 3.017484], [2.831387, 5.894978, 6.034968], [2.831387, 5.894978, 9.052452], [0.114387, 9.785463, 0.0], [0.114387, 9.785463, 3.017484], [0.114387, 9.785463, 6.034968], [0.114387, 9.785463, 9.052452], [2.722528, 9.902598, 3.017484], [2.722528, 9.902598, 6.034968], [2.722528, 9.902598, 9.052452], [4.29579, 0.057468, 1.508742], [4.29579, 0.057468, 4.526226], [4.29579, 0.057468, 7.54371], [1.608932, 3.893944, 1.508742], [1.608932, 3.893944, 4.526226], [1.608932, 3.893944, 7.54371], [1.608932, 3.893944, 10.561194], [4.114843, 3.992403, 1.508742], [4.114843, 3.992403, 4.526226], [4.114843, 3.992403, 7.54371], [-1.323788, 7.848258, 1.508742], [-1.323788, 7.848258, 4.526226], [-1.323788, 7.848258, 7.54371], [-1.323788, 7.848258, 10.561194], [1.297678, 7.954128, 1.508742], [1.297678, 7.954128, 4.526226], [1.297678, 7.954128, 7.54371], [-1.413045, 11.827394, 1.508742], [-1.413045, 11.827394, 4.526226], [-1.413045, 11.827394, 7.54371], [-1.413045, 11.827394, 10.561194], [2.962351, 4.040322, 0.0], [2.962351, 4.040322, 3.017484], [2.962351, 4.040322, 6.034968], [2.962351, 4.040322, 9.052452], [-0.109235, 7.778723, 3.017484], [-0.109235, 7.778723, 6.034968], [-0.109235, 7.778723, 9.052452], [1.374997, 1.91109, 1.508742], [1.374997, 1.91109, 4.526226], [1.374997, 1.91109, 7.54371], [1.513877, 9.958215, 1.508742], [1.513877, 9.958215, 4.526226], [1.513877, 9.958215, 7.54371], [1.513877, 9.958215, 10.561194], [4.33982, 1.100389, 0.0], [4.33982, 1.100389, 3.017484], [4.33982, 1.100389, 6.034968], [4.33982, 1.100389, 9.052452], [-1.459147, 10.781283, 3.017484], [-1.459147, 10.781283, 6.034968], [-1.459147, 10.781283, 9.052452], [-0.02691, 4.808947, 1.508742], [-0.02691, 4.808947, 4.526226], [-0.02691, 4.808947, 7.54371], [2.86665, 6.941329, 1.508742], [2.86665, 6.941329, 4.526226], [2.86665, 6.941329, 7.54371], [2.86665, 6.941329, 10.561194], [0.121769, 1.844989, 12.122921], [0.121769, 1.844989, 15.246376], [0.121769, 1.844989, 18.369831], [2.6844, 1.900552, 12.122921], [2.6844, 1.900552, 15.246376], [2.6844, 1.900552, 18.369831], [2.6844, 1.900552, -0.0], [0.074735, 5.931736, 12.122921], [0.074735, 5.931736, 15.246376], [0.074735, 5.931736, 18.369831], [2.871721, 6.156727, 12.122921], [2.871721, 6.156727, 15.246376], [2.871721, 6.156727, 18.369831], [2.871721, 6.156727, -0.0], [0.122927, 9.817812, 12.122921], [0.122927, 9.817812, 15.246376], [0.122927, 9.817812, 18.369831], [2.701955, 9.86175, 12.122921], [2.701955, 9.86175, 15.246376], [2.701955, 9.86175, 18.369831], [2.701955, 9.86175, -0.0], [4.283503, 0.01313, 10.561194], [4.283503, 0.01313, 13.684649], [4.283503, 0.01313, 16.808104], [4.283503, 0.01313, 19.931559], [1.489713, 3.813025, 13.684649], [1.489713, 3.813025, 16.808104], [1.489713, 3.813025, 19.931559], [4.337391, 3.925318, 10.561194], [4.337391, 3.925318, 13.684649], [4.337391, 3.925318, 16.808104], [4.337391, 3.925318, 19.931559], [-1.255208, 7.938015, 13.684649], [-1.255208, 7.938015, 16.808104], [-1.255208, 7.938015, 19.931559], [1.281624, 8.017938, 10.561194], [1.281624, 8.017938, 13.684649], [1.281624, 8.017938, 16.808104], [1.281624, 8.017938, 19.931559], [-1.468462, 11.725424, 13.684649], [-1.468462, 11.725424, 16.808104], [-1.468462, 11.725424, 19.931559], [2.978396, 4.04848, 12.122921], [2.978396, 4.04848, 15.246376], [2.978396, 4.04848, 18.369831], [-0.089058, 7.858997, 12.122921], [-0.089058, 7.858997, 15.246376], [-0.089058, 7.858997, 18.369831], [-0.089058, 7.858997, -0.0], [1.27722, 1.795801, 10.561194], [1.27722, 1.795801, 13.684649], [1.27722, 1.795801, 16.808104], [1.27722, 1.795801, 19.931559], [1.513115, 9.967298, 13.684649], [1.513115, 9.967298, 16.808104], [1.513115, 9.967298, 19.931559], [4.29308, 0.989356, 12.122921], [4.29308, 0.989356, 15.246376], [4.29308, 0.989356, 18.369831], [-1.482839, 10.751671, 12.122921], [-1.482839, 10.751671, 15.246376], [-1.482839, 10.751671, 18.369831], [-1.482839, 10.751671, -0.0], [0.03353, 4.946246, 10.561194], [0.03353, 4.946246, 13.684649], [0.03353, 4.946246, 16.808104], [0.03353, 4.946246, 19.931559], [2.901487, 7.134353, 13.684649], [2.901487, 7.134353, 16.808104], [2.901487, 7.134353, 19.931559]]}, "structure_after_relaxing_A": {"symbols": ["O", "O", "O", "O", "O", "O", "O", "O", "O", "O", "O", "O", "O", "O", "O", "O", "O", "O", "O", "O", "O", "O", "O", "O", "O", "O", "O", "O", "O", "O", "O", "O", "O", "O", "O", "O", "O", "O", "O", "O", "O", "O", "Al", "Al", "Al", "Al", "Ga", "Ga", "Ga", "Ga", "Ga", "Ga", "Ga", "Ga", "Ga", "Ga", "Ga", "Ga", "Ga", "Ga", "Ga", "Ga", "Ga", "Ga", "Ga", "Ga", "Ga", "Ga", "Ga", "Ga", "O", "O", "O", "O", "O", "O", "O", "O", "O", "O", "O", "O", "O", "O", "O", "O", "O", "O", "O", "O", "O", "O", "O", "O", "O", "O", "O", "O", "O", "O", "O", "O", "O", "O", "O", "O", "O", "O", "O", "O", "O", "O", "In", "In", "In", "Ga", "Ga", "Ga", "Ga", "Ga", "Ga", "Ga", "Ga", "Ga", "Ga", "Ga", "Ga", "Ga", "Ga", "Ga", "Ga", "Ga", "Ga", "Ga", "Ga", "Ga", "Ga", "Ga", "Ga", "Ga"], "cell": [[5.785, 0.0, 0.0], [-2.9179, 11.843862, 0.0], [0.0, 0.0, 21.493286]], "positions": [[0.160426, 1.912784, -0.03208], [0.162216, 1.97589, 3.002437], [0.157082, 1.990999, 6.034968], [0.16019, 1.920339, 9.058236], [2.776472, 2.115174, 3.00564], [2.77587, 2.116999, 6.034968], [2.767451, 2.092062, 9.049172], [0.049974, 5.902193, -0.005692], [0.027065, 5.856943, 3.014017], [0.026928, 5.853687, 6.034968], [0.053113, 5.904984, 9.033717], [2.825485, 5.901109, 3.00591], [2.831387, 5.894978, 6.034968], [2.837738, 5.918248, 9.085708], [0.112109, 9.791909, -0.027757], [0.112498, 9.783186, 3.011079], [0.114387, 9.785463, 6.034968], [0.11528, 9.794932, 9.054789], [2.717892, 9.909289, 3.007528], [2.722528, 9.902598, 6.034968], [2.714345, 9.884169, 9.072588], [4.28999, 0.049568, 1.487366], [4.29579, 0.057468, 4.526226], [4.29418, 0.052164, 7.543745], [1.60073, 3.892722, 1.494037], [1.608932, 3.893944, 4.526226], [1.606607, 3.893726, 7.540365], [1.559682, 3.853739, 10.447314], [4.110787, 4.012518, 1.522553], [4.114843, 3.992403, 4.526226], [4.116543, 4.003985, 7.51656], [-1.32796, 7.851526, 1.491241], [-1.323788, 7.848258, 4.526226], [-1.328437, 7.856483, 7.544091], [-1.293961, 7.888946, 10.584492], [1.298893, 7.963203, 1.492672], [1.297678, 7.954128, 4.526226], [1.300286, 7.961745, 7.541754], [-1.414003, 11.805728, 1.483354], [-1.413045, 11.827394, 4.526226], [-1.415031, 11.809212, 7.552884], [-1.439817, 11.773909, 10.600826], [2.955428, 4.033617, 0.035174], [2.961591, 4.041062, 3.024285], [2.962351, 4.040322, 6.034968], [2.955925, 4.032556, 8.993765], [-0.112866, 7.784124, 3.009382], [-0.109235, 7.778723, 6.034968], [-0.106663, 7.815172, 9.050632], [1.371453, 1.890454, 1.482671], [1.374997, 1.91109, 4.526226], [1.372057, 1.889542, 7.552184], [1.517015, 9.958283, 1.4874], [1.513877, 9.958215, 4.526226], [1.516038, 9.961065, 7.547022], [1.512131, 9.959785, 10.597804], [4.32083, 1.073608, -0.041727], [4.339263, 1.089709, 3.003273], [4.33982, 1.100389, 6.034968], [4.323443, 1.077664, 9.068608], [-1.459589, 10.782278, 3.008916], [-1.459147, 10.781283, 6.034968], [-1.470414, 10.767416, 9.068162], [-0.029422, 4.829031, 1.492788], [-0.02691, 4.808947, 4.526226], [-0.026391, 4.821682, 7.547971], [2.862943, 6.939054, 1.484432], [2.86665, 6.941329, 4.526226], [2.865149, 6.942234, 7.550174], [2.879758, 7.030676, 10.566295], [0.125325, 1.909245, 12.126068], [0.121769, 1.844989, 15.246376], [0.122031, 1.896557, 18.378652], [2.701322, 1.919114, 12.131056], [2.6844, 1.900552, 15.246376], [2.697682, 1.9158, 18.367913], [2.767398, 2.094777, -0.022376], [0.036112, 5.872626, 12.103312], [0.074735, 5.931736, 15.246376], [0.034907, 5.876425, 18.403139], [2.846222, 6.13047, 12.162137], [2.871721, 6.156727, 15.246376], [2.846212, 6.129576, 18.341558], [2.833315, 5.919428, -0.057706], [0.118824, 9.801827, 12.12221], [0.122927, 9.817812, 15.246376], [0.116643, 9.799745, 18.386122], [2.706416, 9.878792, 12.142458], [2.701955, 9.86175, 15.246376], [2.699764, 9.884569, 18.365573], [2.711498, 9.888647, -0.045144], [4.2901, 0.031936, 10.584359], [4.286893, 0.014064, 13.686596], [4.283503, 0.01313, 16.808104], [4.283923, 0.031059, 19.929792], [1.506343, 3.815697, 13.669234], [1.489713, 3.813025, 16.808104], [1.554797, 3.85164, 20.056391], [4.222422, 3.963126, 10.366417], [4.333173, 3.913742, 13.668898], [4.337391, 3.925318, 16.808104], [4.212039, 3.971645, 20.137941], [-1.253109, 7.929975, 13.684096], [-1.255208, 7.938015, 16.808104], [-1.294949, 7.882574, 19.927944], [1.286997, 7.98396, 10.584768], [1.276413, 8.011432, 13.683147], [1.281624, 8.017938, 16.808104], [1.286818, 7.982556, 19.927905], [-1.465026, 11.741477, 13.692349], [-1.468462, 11.725424, 16.808104], [-1.440935, 11.772695, 19.913826], [3.006699, 4.05056, 12.06972], [2.978396, 4.04848, 15.246376], [3.002547, 4.045222, 18.420178], [-0.097782, 7.819589, 12.119331], [-0.089058, 7.858997, 15.246376], [-0.100967, 7.82344, 18.38568], [-0.110778, 7.813653, -0.022714], [1.329983, 1.850848, 10.59039], [1.286697, 1.81709, 13.692914], [1.27722, 1.795801, 16.808104], [1.324155, 1.851847, 19.922985], [1.509874, 9.961752, 13.686751], [1.513115, 9.967298, 16.808104], [1.511194, 9.956843, 19.917977], [4.316475, 1.004846, 12.139245], [4.29308, 0.989356, 15.246376], [4.310875, 0.993916, 18.366835], [-1.473378, 10.759998, 12.138839], [-1.482839, 10.751671, 15.246376], [-1.475861, 10.757164, 18.373404], [-1.471369, 10.771347, -0.038914], [0.007139, 4.870263, 10.539636], [0.037262, 4.92908, 13.68873], [0.03353, 4.946246, 16.808104], [0.002512, 4.873471, 19.973924], [2.899944, 7.133735, 13.694079], [2.901487, 7.134353, 16.808104], [2.877729, 7.022682, 19.946158]]}}, "run_times": ["r²SCAN relaxation of a strained layer in the DFT code, 2 runs (20 atoms): 40 to 49 s each on 16 vCPUs (AMD EPYC).", "r²SCAN bands and permittivity of a strained layer in the DFT code, 2 runs (20 atoms): 200 to 226 s each on 16 vCPUs (Intel Xeon).", "r²SCAN, HSE06, dielectric-dependent hybrid and spin–orbit levels of a strained layer in the DFT code, 2 runs (20 atoms): 144 to 181 s each on 16 vCPUs (AMD EPYC, Intel Xeon).", "r²SCAN relaxation of the superlattice (140 atoms): 229 s on 16 vCPUs (Intel Xeon)."]}